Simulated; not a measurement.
{"material": "amorphous Si₆₂Al₁₇Mg₁₂Ba₉ oxynitride with 52% N", "family": "silicate glasses and oxynitrides", "design": {"base": "Si", "second": "Mg", "second_percent": 12, "third": "Al", "third_percent": 17, "fourth": "Ba", "fourth_percent": 9, "nitrogen": 52}, "nominal_atomic_percent": {"Al": 7.22, "Ba": 3.82, "Mg": 5.1, "N": 29.9, "O": 27.6, "Si": 26.35}, "method": "One cell of this glass, which learned potentials quenched from the melt and DFT then relaxed. One cell's values scatter about the glass's. Springs kept the hot anions from pairing. So fast a quench leaves more disorder than a real glass has, and the composition may really crystallise or unmix. VASP then calculated the cells in r²SCAN+rVV10 at one k-point, without spin. A cell counts as relaxed if no force is over 0.15 eV/Å. A learned potential proposes how the ions follow a strain or a field, and directions in which it slides are pinned. That can leave one cell's modulus a fifth too high. The moduli are Voigt's averages, an upper bound. Neighbours are counted within 1.32 times the cation's usual distance to its three nearest anions, and their means are over the cations. The mean bond length averages each kind of bond's median. The formation energy is from the elements' crystals and molecules, whose runs had their own cutoff and k-meshes, with no correction. The electrons' responses are plain r²SCAN's. The spectrum is of independent electrons on a finer mesh, with the empty bands raised by HSE06's shift. Tauc's line is fitted where α is 30,000 to 200,000 per cm, and no gap is given where it ends well below the cells' lowest transitions. The index is at 633 nm, from ε∞ in a finite field, with that spectrum's dispersion.", "check_against_measurements": {"summary": "Against measurements on dense films and bulk glasses of oxides and oxynitrides, this method's mean error, and its root-mean-square error in a change, were: density 1% low and 5% (45 cases); Young's modulus 18% low and 21% (29 cases); index 1% high and 3% (34 cases); dielectric constant κ 3% low and 37% (76 cases); Tauc gap 13% low and 23% (31 cases, and 1 with no value). Over amorphous materials of all sorts, they were 1% high and 2% for 50 bond lengths, and 1% high and 13% for 53 coordination numbers. No formation energy or thermal conductivity was compared.", "properties": {"density": {"bar": "met", "least_change_taken_as_resolved": "12%"}, "Young's modulus": {"bar": "missed, with an error in a change of 21% (23% among films), against a bar of 11% and 64% for predicting no change", "least_change_taken_as_resolved": "26%"}, "refractive index": {"bar": "missed, with an error in a change of 4.1% among films, against a bar of 3.5% and 19% for predicting no change", "least_change_taken_as_resolved": "7%"}, "dielectric constant κ": {"bar": "missed, with an error in a change of 37% (45% among films), against a bar of 15% and 90% for predicting no change", "least_change_taken_as_resolved": "45%"}, "Tauc gap": {"bar": "missed, with an error in a change of 23%, against a bar of 9% and 39% for predicting no change", "least_change_taken_as_resolved": "26%"}, "mean bond length": {"bar": "missed, with an error in a change of 2.7% among films, against a bar of 2% and 22% for predicting no change", "least_change_taken_as_resolved": "4%"}, "mean coordination number": {"bar": "missed, with an error in a change of 13% (15% among films), against a bar of 10% and 69% for predicting no change", "least_change_taken_as_resolved": "17%"}}}, "atoms_in_the_cell": {"Al": 7, "Ba": 3, "Mg": 5, "N": 29, "O": 27, "Si": 26}, "density_g_per_cm3": 3.315, "youngs_modulus_gpa": 155.303, "mean_coordination": 4.39, "mean_bond_length_angstrom": 1.935, "formation_energy_ev_per_atom": -2.044, "static_dielectric_constant": 10.331, "refractive_index": 1.851, "tauc_gap_ev": 5.058, "bulk_modulus_gpa": 115.957, "shear_modulus_gpa": 60.818, "electronic_dielectric_constant": 3.347, "hse06_gap_between_levels_at_gamma_ev": 4.522, "failures": [], "structure_from_the_learned_potential": {"cubic_cell_side_angstrom": 10.484, "positions_angstrom": {"Al": [[4.43, 5.366, 8.691], [1.435, 3.98, 9.723], [2.548, 1.127, 6.377], [7.907, 4.121, 2.633], [9.99, 8.693, 6.495], [6.537, 10.021, 9.521], [5.437, 8.226, 7.293]], "Ba": [[7.284, 3.331, 9.207], [2.713, 1.044, 1.756], [9.14, 1.122, 4.335]], "Mg": [[0.663, 8.743, 1.252], [9.643, 6.333, 0.127], [7.887, 8.925, 1.115], [5.968, 0.81, 6.597], [4.591, 8.176, 0.974]], "N": [[9.61, 6.61, 6.895], [1.582, 6.99, 0.712], [6.147, 9.734, 5.133], [6.702, 5.467, 2.227], [5.49, 5.472, 10.353], [10.025, 10.032, 7.713], [0.731, 10.436, 10.35], [7.083, 2.492, 2.603], [4.078, 5.12, 6.684], [5.478, 3.507, 4.808], [2.832, 7.006, 4.475], [9.399, 7.73, 1.625], [1.152, 8.717, 5.735], [0.739, 2.513, 3.215], [7.131, 7.746, 6.7], [3.245, 8.931, 10.13], [7.008, 10.181, 2.49], [6.299, 8.325, 0.026], [4.004, 2.168, 6.818], [1.465, 6.037, 6.59], [7.876, 4.791, 4.402], [9.106, 1.114, 1.455], [3.96, 6.249, 2.034], [8.0, 6.32, 9.18], [0.032, 6.885, 4.172], [2.323, 10.172, 7.82], [0.929, 7.952, 8.775], [5.17, 9.821, 8.171], [7.719, 7.52, 3.908]], "O": [[7.358, 0.642, 8.015], [7.234, 4.917, 6.933], [1.112, 1.867, 5.763], [2.931, 6.3, 8.92], [0.309, 5.258, 9.138], [4.703, 3.578, 2.094], [8.344, 9.742, 9.779], [9.433, 1.682, 9.249], [2.102, 2.957, 8.534], [7.503, 2.415, 6.078], [5.395, 6.533, 4.388], [2.688, 4.503, 0.326], [2.773, 3.62, 4.799], [3.266, 10.293, 5.438], [5.468, 6.835, 8.377], [9.399, 4.337, 1.731], [6.534, 1.016, 0.176], [1.342, 4.905, 2.371], [0.614, 2.822, 0.5], [8.902, 9.267, 5.277], [4.706, 3.587, 8.912], [3.743, 1.169, 9.515], [1.484, 9.015, 2.982], [3.658, 7.889, 6.721], [0.11, 4.267, 5.179], [4.868, 1.107, 3.375], [4.634, 8.736, 2.969]], "Si": [[0.839, 9.721, 8.771], [2.382, 5.7, 1.395], [7.911, 6.397, 7.459], [8.806, 0.273, 8.59], [9.238, 7.387, 3.199], [3.703, 10.076, 8.958], [0.366, 3.627, 2.047], [2.609, 9.175, 6.385], [3.649, 2.481, 8.487], [4.19, 7.16, 3.498], [5.708, 10.068, 3.526], [6.443, 6.81, 9.777], [5.516, 2.686, 3.262], [1.41, 7.997, 4.212], [7.072, 3.879, 5.596], [2.32, 7.534, 9.779], [0.57, 6.44, 7.99], [3.069, 6.341, 6.119], [0.085, 5.841, 5.563], [5.226, 5.099, 1.484], [7.415, 1.092, 1.596], [1.217, 3.112, 4.716], [7.408, 8.594, 5.258], [10.153, 1.268, 0.205], [6.856, 6.057, 3.799], [4.082, 3.655, 5.82]]}}, "structure_relaxed_by_dft": {"cubic_cell_side_angstrom": 10.47, "positions_angstrom": {"Al": [[4.424, 5.362, 8.668], [1.431, 3.967, 9.708], [2.551, 1.13, 6.369], [7.905, 4.114, 2.625], [9.975, 8.675, 6.475], [6.527, 10.014, 9.51], [5.437, 8.217, 7.281]], "Ba": [[7.278, 3.343, 9.22], [2.711, 0.998, 1.769], [9.119, 1.136, 4.365]], "Mg": [[0.645, 8.735, 1.24], [9.636, 6.321, 0.12], [7.857, 8.892, 1.117], [5.968, 0.822, 6.596], [4.576, 8.171, 0.978]], "N": [[9.599, 6.609, 6.887], [1.566, 6.974, 0.713], [6.15, 9.728, 5.13], [6.683, 5.446, 2.22], [5.483, 5.459, 10.33], [10.002, 10.021, 7.69], [0.726, 10.427, 10.331], [7.074, 2.493, 2.61], [4.074, 5.109, 6.679], [5.472, 3.51, 4.801], [2.826, 6.995, 4.465], [9.382, 7.721, 1.615], [1.154, 8.704, 5.723], [0.742, 2.492, 3.21], [7.131, 7.745, 6.689], [3.23, 8.927, 10.127], [7.0, 10.165, 2.485], [6.276, 8.321, 0.017], [4.014, 2.162, 6.815], [1.464, 6.031, 6.578], [7.879, 4.786, 4.4], [9.101, 1.141, 1.466], [3.951, 6.247, 2.024], [7.991, 6.32, 9.174], [0.03, 6.866, 4.161], [2.321, 10.159, 7.802], [0.917, 7.943, 8.772], [5.159, 9.81, 8.159], [7.697, 7.501, 3.888]], "O": [[7.337, 0.647, 8.021], [7.225, 4.915, 6.931], [1.109, 1.855, 5.761], [2.928, 6.303, 8.901], [0.303, 5.241, 9.124], [4.681, 3.567, 2.087], [8.335, 9.723, 9.773], [9.421, 1.684, 9.236], [2.097, 2.946, 8.515], [7.476, 2.41, 6.086], [5.385, 6.517, 4.382], [2.685, 4.497, 0.321], [2.776, 3.604, 4.788], [3.273, 10.288, 5.421], [5.469, 6.822, 8.357], [9.392, 4.334, 1.713], [6.524, 1.02, 0.186], [1.347, 4.889, 2.379], [0.62, 2.814, 0.498], [8.909, 9.231, 5.229], [4.704, 3.588, 8.901], [3.734, 1.167, 9.51], [1.475, 9.009, 2.971], [3.664, 7.882, 6.7], [0.113, 4.249, 5.178], [4.862, 1.113, 3.371], [4.628, 8.731, 2.973]], "Si": [[0.831, 9.714, 8.754], [2.375, 5.691, 1.395], [7.899, 6.395, 7.455], [8.792, 0.27, 8.581], [9.223, 7.376, 3.188], [3.693, 10.06, 8.945], [0.37, 3.612, 2.047], [2.609, 9.165, 6.363], [3.649, 2.478, 8.481], [4.181, 7.148, 3.491], [5.703, 10.06, 3.526], [6.429, 6.802, 9.768], [5.507, 2.69, 3.258], [1.402, 7.982, 4.202], [7.065, 3.881, 5.591], [2.31, 7.525, 9.773], [0.577, 6.432, 7.981], [3.067, 6.328, 6.106], [0.08, 5.827, 5.553], [5.208, 5.086, 1.475], [7.411, 1.097, 1.604], [1.218, 3.099, 4.71], [7.403, 8.577, 5.235], [10.141, 1.273, 0.207], [6.843, 6.04, 3.788], [4.082, 3.645, 5.815]]}}, "run_times": ["melt and quench on the learned potential PET-MAD-S 1.6 (with VASP's single points, to correct its pressure), 6 runs (97 to 103 atoms): 8,128 to 13,578 s each on 4 vCPUs (AMD EPYC).", "r²SCAN+rVV10 relaxation in VASP, 6 runs (97 to 103 atoms): 222 to 1,199 s each on 16 vCPUs (AMD EPYC, Intel Xeon).", "r²SCAN response to a field in VASP, 4 runs (97 to 101 atoms): 753 to 1,401 s each on 16 vCPUs (AMD EPYC, Intel Xeon).", "r²SCAN+rVV10 force constants in VASP, 4 runs (97 to 101 atoms): 510 to 928 s each on 16 vCPUs (AMD EPYC, Intel Xeon).", "r²SCAN+rVV10 elastic constants in VASP, 6 runs (97 to 103 atoms): 783 to 1,264 s each on 16 vCPUs (AMD EPYC, Intel Xeon).", "HSE06 levels in VASP, 4 runs (97 to 101 atoms): 131 to 196 s each on 16 vCPUs (AMD EPYC, Intel Xeon).", "r²SCAN optical spectrum in VASP, 4 runs (97 to 101 atoms): 496 to 781 s each on 16 vCPUs (AMD EPYC)."]}